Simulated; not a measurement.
{"formula": "LiNb3O8", "space_group": "P2_1/c", "property": "relaxed structure and ground state", "method": {"name": "r²SCAN", "program": "dft", "in_general": "The crystal is relaxed with density functional theory in a plane-wave PAW code, using r²SCAN, a meta-GGA functional, with spin. DFT starts from a learned potential's guess (PET-MAD or PET-OMat) where that lies near the starting structure, and from the starting structure too where the guess goes far. A few collinear magnetic orders are tried wherever a moment survives, and the relaxation keeps the starting symmetry unless such an order lowers it. All this is at 0 K, for perfectly ordered crystals, without zero-point energy, spin–orbit coupling, a Hubbard U or long-range dispersion forces."}, "values": {"volume_Å3_per_atom": 11.48, "density_g_per_cm3": 4.99, "formation_energy_eV_per_atom": -2.864, "cohesive_energy_eV_per_atom": 6.5, "band_gap_eV": 3.6, "least_direct_gap_eV": 3.65, "magnetic_order": "none"}, "structure": {"cell": {"a": 7.492, "b": 5.025, "c": 15.329, "beta": 107.31}, "sites": [["Li", "4e", 0.2393, 0.2425, 0.0793], ["Nb", "4e", 0.0189, 0.7416, 0.1649], ["Nb", "4e", 0.2516, 0.7452, 0.4258], ["Nb", "4e", 0.4912, 0.2333, 0.3314], ["O", "4e", 0.0003, 0.0625, 0.0986], ["O", "4e", 0.0851, 0.584, 0.7837], ["O", "4e", 0.1479, 0.0667, 0.451], ["O", "4e", 0.2364, 0.5973, 0.155], ["O", "4e", 0.279, 0.0813, 0.8451], ["O", "4e", 0.3527, 0.6031, 0.5395], ["O", "4e", 0.4143, 0.0678, 0.2177], ["O", "4e", 0.4613, 0.578, 0.8994]], "relaxed_in": "r²SCAN", "starting_structure": "a measured one from the Crystallography Open Database", "before_relaxation": {"space_group": "P2_1/c", "cell": {"a": 7.457, "b": 5.033, "c": 15.262, "beta": 107.34}, "sites": [["Li", "4e", 0.2403, 0.2327, 0.0799], ["Nb", "4e", 0.0167, 0.7424, 0.1646], ["Nb", "4e", 0.2508, 0.7451, 0.4249], ["Nb", "4e", 0.4917, 0.2304, 0.3315], ["O", "4e", 0.0005, 0.0598, 0.0989], ["O", "4e", 0.0852, 0.5886, 0.7843], ["O", "4e", 0.1472, 0.0613, 0.4515], ["O", "4e", 0.2354, 0.6, 0.1558], ["O", "4e", 0.2775, 0.0855, 0.8449], ["O", "4e", 0.3551, 0.6077, 0.5389], ["O", "4e", 0.4154, 0.0674, 0.2183], ["O", "4e", 0.4625, 0.5796, 0.8994]]}}, "measured": ["Measured at an unlisted temperature: a = 7.457 Å, b = 5.033 Å, c = 15.262 Å and β = 107.34° (Acta Chemica Scandinavica, 1971; COD 9015591). The relaxed volume is 0.8% larger. In the measured cell, the relaxed fractional coordinates put every atom within 0.05 Å of its measured place."], "notes_on_the_results": {"notes": ["Relaxed LiNb₃O₈: space group P2_1/c, 48 atoms in the primitive cell, 11.48 Å³ per atom, 4.99 g/cm³", "Neighbours: Li has 6 O at 2.10 to 2.35 Å [LiO₆ octahedron, uneven bonds, angles 76 to 106°]. Nb1 has 6 O (5 at 1.83 to 2.07 and 1 at 2.36 Å) [NbO₆ octahedron, uneven bonds, angles 74 to 106°]. Nb2 and Nb3 have 6 O at 1.83 to 2.33 Å [NbO₆ octahedron, uneven bonds, angles 75 to 107°]. O1, O3, O7 and O8 have 2 Nb at 1.86 to 2.05 Å and 1 Li at 2.10 to 2.35 Å. O2 and O5 have 3 Nb (2 at 1.91 to 2.10 and 1 at 2.33 to 2.36 Å, the nearest two 133 to 134° apart). O4 and O6 have 2 Nb (1 at 1.83 and 1 at 2.10 to 2.14 Å) and 1 Li at 2.10 to 2.13 Å. The shortest Li–Nb distance is 3.22 Å and Nb–Nb 3.25 Å.", "Formation energy: −2.864 eV per atom, from bcc Li (space group Im-3m), bcc Nb (space group Im-3m) and O₂ molecules.", "Magnetism: no moments survive from a start with parallel spins.", "Band gap (r²SCAN): 3.60 eV, indirect, from the zone-boundary point k = (0.5, 0, 0) to a point near k = (0, 0.28, 0). The least direct gap is 3.65 eV, at Γ. Here k is in the reciprocal axes of the conventional cell."]}, "run_times": {"this_calculation": ["The learned potential PET-MAD, first guess at the structure, which DFT may not use (48 atoms): 13 s on 4 vCPUs (Intel Xeon).", "r²SCAN single point (48 atoms, 18 k-points, spin-polarised): 27 s on 4 vCPUs (Intel Xeon 6975P-C).", "r²SCAN single point (48 atoms, 80 k-points): 3 s on one H100 GPU.", "r²SCAN relaxation (48 atoms, 18 k-points, 6 steps): 19 s on 16 vCPUs (Intel Xeon).", "r²SCAN single point with band energies, 3 runs (48 atoms, 18 k-points): from 35 s (bands at 15 k-points) to 45 s (bands at 56 k-points) on 4 vCPUs, summing to 2.0 min.", "Together these used 16 vCPU-minutes and 3 s of an H100."]}}